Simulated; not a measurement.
{"formula": "Ba2CuAsP", "space_group": "Pmmn", "property": "plasma frequency and Fermi velocity", "method": {"name": "r²SCAN+rVV10", "program": "The DFT code and BoltzTraP2 26.3.1", "known_error": "In our tests on 28 metals, its plasma frequencies missed the measured ones by 13% in the median and were mostly too high, most of all in the magnets Fe and FeSn, at 1.7 and 2.6 times the measured."}, "notes": ["BoltzTraP2 interpolated the bands from 340 irreducible k-points. The sums over the Fermi surface are at 300 K, without spin–orbit coupling. The plasma frequency is Drude's, unscreened. All electrons are taken to have one mean free path λ, which isn't calculated. Correlations that make electrons heavier are left out."], "structure": {"origin_choice": 2, "cell": {"a": 4.081, "b": 8.784, "c": 7.951}, "sites": [["Ba", "4e", 0.25, 0.0256, 0.2453], ["Cu", "2a", 0.25, 0.25, 0.601], ["As", "2a", 0.25, 0.25, 0.8975], ["P", "2b", 0.25, 0.75, 0.5362]], "relaxed_in": "r²SCAN+rVV10", "starting_structure": "a calculated one from the Alexandria database"}, "values": {"plasma_frequency_eV": 2.31, "rms_fermi_velocity_1e5_m_per_s": 4.3, "resistivity_times_mean_free_path_1e-16_ohm_m2": 41.6, "lowest_plasma_frequency_eV": 0.97, "highest_plasma_frequency_eV": 3.59, "resistivity_times_mean_free_path_along_best_axis_1e-16_ohm_m2": 18.4, "resistivity_times_mean_free_path_along_worst_axis_1e-16_ohm_m2": 160}, "ground_state": {"method": "r²SCAN+rVV10", "program": "dft", "energy_above_hull_meV_per_atom": 61, "magnetic_order": "none"}, "notes_on_the_results": {"notes": ["The plasma frequency is 3.59 eV along a, 1.45 along c and 0.97 along b, with a root mean square of 2.31. On their own k-mesh, these sums have 0.31 states per eV and atom at the Fermi level.", "The resistivity times λ is 18.4 × 10⁻¹⁶ Ω m² along a, 86.3 along c and 160 along b, with a harmonic mean of 41.6."]}, "run_times": {"this_property": ["r²SCAN+rVV10 single point with band energies, 5 runs (10 atoms, 168 k-points): from 10 s (bands at 60 k-points) to 19 s (bands at 320 k-points) on 16 vCPUs (AMD EPYC), summing to 74 s.", "BoltzTraP2, band interpolation and Boltzmann transport, 3 runs (10 atoms, 6 bands): from 2 s (60 irreducible k-points) to 3 s (340 irreducible k-points) on 4 vCPUs (AMD EPYC), summing to 7 s.", "Together these used 20 vCPU-minutes."]}}